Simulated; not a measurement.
{"what": "Modifying a surface, as before an etch: added H, on bare Ag(111)", "coverage": "9 H atoms in the cell, which is 10.4 per nm², or 3/4 for each (1×1) cell of the unreconstructed face", "series": "The coverage changes, through 1, 3, 4, 6, 9, 12, 18 and 24 in the cell.", "method": "Plane-wave PAW DFT in our DFT code, with a smooth cutoff centred on 570 eV, a shifted 4×4 mesh, a dipole correction, and Gaussian smearing of 0.2 eV, extrapolated to zero. Slabs and gases were relaxed in r²SCAN+rVV10. RPBE and rev-vdW-DF2 are single points on the r²SCAN+rVV10 structures and lattice, and of those only rev-vdW-DF2 has dispersion. The cell keeps the untreated lattice, so a modified layer can be strained. Energies have no zero-point, thermal or spin–orbit terms, and none is a barrier. Each slab's energy had a search for lower electronic states, spin-polarised ones included. Each gas is the lowest of a few shapes, in each functional's own lowest spin, which needn't be the measured ground state.", "starting_surface": "Ag₆₀, over 86.3 Å². The slab was cut from the bulk crystal, with 5 atomic layers. The lowest 2 are held at the bulk's places.", "search": "Basin hopping with short anneals, on the learned potentials PET-MAD-XS and PET-MAD-S (1.6), which have no spin, tried 12,639 structures, with the added atoms on the surface, in its bonds and beneath it. The lowest structures at a lower coverage (repeated at other sites) and with other added elements were also tried here, first on a learned potential. The surface's own atoms could move, but none was added or lost. A structure didn't count if a molecule had come off (but for a hydride that hydrogen bonds hold), if two like added atoms had bonded, if one lay among the held atoms, or if it stood over 6 Å above the starting top. DFT calculated 17 of them and relaxed 8, with PET-MAD-S choosing the optimiser's steps. DFT ranked them without spin, apart from the few that had a search for lower states. The lowest in this cell needn't be the real surface's form, nor one that it can reach.", "known_errors": "This kind's check against measurements passed for structures, and missed for energies and levels. In r²SCAN+rVV10, 25 bond lengths of adatoms on metals, Si and Ge were off by a mean 1.3% (0.03 Å), and the commonest site was right in all 30 layers, though for I on Ni(100) the lowest structure was a rebuilt one, and not the measured overlayer. It overbound H, O, Cl and I on metals by a mean 12% of the bond to the free atom (0.41 eV in 14 cases, against a mark of 8%), and by 28% in the four with a halogen. On those 14, rev-vdW-DF2 erred by 12% and RPBE by 5%. They take the lowest calculated coverage, which can be below the measured one. In r²SCAN+rVV10, eight changes of a work function, ionisation energy or electron affinity were off by a mean 38% (0.51 eV, against a mark of 25%), and 11 of 12 measured signs were right. The largest error was 87% (2.6 eV), for O on diamond, where the search found a rebuilt layer that the real surface needn't have. Against nine measured enthalpies of reactions among main-group gases, the bare electronic energies were off by a mean 2% (0.16 eV) in r²SCAN+rVV10, 8% in RPBE, 5% in rev-vdW-DF2 and 2% in HSE06. Against four of tungsten's fluorides, which also lack spin–orbit coupling, r²SCAN+rVV10 overbound by a mean 7% (0.9 eV). Removal energies haven't been checked against measurements, and aren't etch rates. They can jump by several eV between coverages, with how well the hole heals. Of about 1,600 whose remaining atoms another calculation also reached, a fifth were over 10% lower with the rest in its lowest known form. RPBE's removal energies can be far below the others'. In one test each on Si, TiN and HfO₂, relaxing the slabs in RPBE at its own volume raised them by 1, 5 and 19% (up to 0.65 eV), which closed under a fifth of that difference. A second search, twice as hard and from another seed, ended over 0.05 eV a cell above or below the first in 3 of 78 plain overlayers, and in 33 of 76 rebuilt layers. Those 33 differed by a median 3% of the mean reaction energy (0.04 eV), and four by over 10%. On the same structures and one k-point, VASP differed from our DFT code by a mean 0.7% in both 173 reaction energies (0.01 eV) and 100 removal energies (0.03 eV). ", "lowest_structure_in_r²SCAN+rVV10": "The added atoms lie on the surface, and break none of its back bonds.", "reaction_energies_eV (negative is downhill)": [{"reaction": "1/2 H₂(g) → H(surface)", "mean_from_the_starting_surface": {"r²SCAN+rVV10": 0.1, "RPBE": 0.35, "rev-vdW-DF2": 0.19}, "methods_on_its_sign": "they agree", "mean_from_6_to_9_in_the_cell": {"r²SCAN+rVV10": 0.14, "RPBE": 0.4, "rev-vdW-DF2": 0.24}}, {"reaction": "H(g) → H(surface)", "mean_from_the_starting_surface": {"r²SCAN+rVV10": -2.24, "RPBE": -1.94, "rev-vdW-DF2": -2.24}, "methods_on_its_sign": "they agree"}], "taking_off_an_atom": {"about": "The energy to take one atom of the surface into the gas, alone or with ligands from within 5 Å. PET-MAD-S ranked up to 12 unlike atoms that have enough within that reach, mostly with only their own and the nearest others, and DFT relaxed what the easiest of those left behind. That had no further search, so each value is an upper bound on its reaction's energy in this cell. A lone atom was taken from a modified site. Bonds and moves are net changes, since a like atom can drop into the hole. Only these products were tried.", "from_this_surface": [{"leaves_as": "Ag(g)", "its_unpaired_electrons_in_r²SCAN+rVV10": 1, "energy_eV": {"r²SCAN+rVV10": 3.81, "RPBE": 2.35, "rev-vdW-DF2": 3.31}, "methods_on_the_sign": "they agree", "bonds_cut": {"Ag–Ag": 9, "Ag–H": 2}, "net_bonds_gained_by_the_rest": {"Ag–H": 1}, "atoms_tried": 3, "largest_move_of_the_rest_Å": 1.24}, {"leaves_as": "AgH(g)", "its_unpaired_electrons_in_r²SCAN+rVV10": 0, "energy_eV": {"r²SCAN+rVV10": 3.51, "RPBE": 1.91, "rev-vdW-DF2": 2.94}, "methods_on_the_sign": "they agree", "bonds_cut": {"Ag–Ag": 9, "Ag–H": 3}, "net_bonds_gained_by_the_rest": {"Ag–H": 1}, "its_ligands": "It had 1 of its 1 ligand already.", "atoms_tried": 4, "largest_move_of_the_rest_Å": 1.19}], "from_the_starting_surface": [{"leaves_as": "Ag(g)", "its_unpaired_electrons_in_r²SCAN+rVV10": 1, "energy_eV": {"r²SCAN+rVV10": 3.88, "RPBE": 2.57, "rev-vdW-DF2": 3.41}, "methods_on_the_sign": "they agree", "bonds_cut": {"Ag–Ag": 9}, "atoms_tried": 1, "largest_move_of_the_rest_Å": 0.06}]}, "the_modified_layer": {"about": "All in r²SCAN+rVV10, as means over each group. For the surface's own atoms, two numbers are the values before and after the modification. Bonds are judged by distance. A back bond joins two of the starting surface's atoms, other than H and terminal groups, and counts as broken once it's 25% longer or another atom has gone into it. ICOHP (more negative for a stronger covalent bond, and not a bond energy) and the bond order ICOBI come from our DFT code's own, still provisional projection, and compare only between bonds of the same elements. Bader's charges are left out where their basins are in doubt. Löwdin's depend on the projection, and show only trends.", "added_atoms": [{"atoms": "6 H, bonded to 3 Ag, in an fcc hollow", "height_over_those_Å": 0.88, "Bader_charge_e": -0.22, "Löwdin_charge_e": -0.36, "H–Ag": {"length_Å": 1.883, "ICOHP_eV": -1.22, "ICOBI": 0.17}}, {"atoms": "3 H, bonded to 3 Ag, in an hcp hollow", "height_over_those_Å": 0.92, "Bader_charge_e": -0.22, "Löwdin_charge_e": -0.36, "H–Ag": {"length_Å": 1.894, "range_Å": [1.87, 1.93], "ICOHP_eV": -1.21, "ICOBI": 0.18}}], "lowest_and_highest_added_atom_over_the_starting_top_Å": [0.97, 1.03], "mean_distance_to_the_nearest_like_added_atom_Å": {"H": 2.91}, "the_surface's_atoms": [{"atoms": "9 Ag, bonded to 2 H of the added atoms", "rise_Å": 0.03, "Bader_charge_e": [-0.02, 0.16], "change_of_Löwdin_charge_e": 0.3, "back_bonds_an_atom": {"before": 9.0, "kept": 9.0}, "kept_back_bonds": {"to": "Ag", "length_Å": [2.881, 2.891], "ICOHP_eV": [-0.62, -0.54], "ICOBI": [0.099, 0.08]}}, {"atoms": "3 Ag, bonded to 3 H of the added atoms", "rise_Å": 0.23, "Bader_charge_e": [-0.02, 0.22], "change_of_Löwdin_charge_e": 0.4, "back_bonds_an_atom": {"before": 9.0, "kept": 9.0}, "kept_back_bonds": {"to": "Ag", "length_Å": [2.881, 2.943], "ICOHP_eV": [-0.62, -0.46], "ICOBI": [0.099, 0.075]}}], "broken_back_bonds_in_the_cell": 0}, "levels_eV": {"work_function_before_and_after": {"r²SCAN+rVV10": [4.5, 4.89], "RPBE": [4.26, 4.63], "rev-vdW-DF2": [4.74, 5.01]}, "its_change": {"r²SCAN+rVV10": 0.38, "RPBE": 0.37, "rev-vdW-DF2": 0.27}}, "other_structures": {"others_that_r²SCAN+rVV10_relaxed_to_within_0.01_to_0.2_eV_a_cell": 6, "some_with_other_sites_or_bonds (which needn't be the next lowest)": [{"r²SCAN+rVV10_energy_above_this_one_eV_a_cell": 0.01, "added_atoms": "9 H bonded to 3 Ag. Broken bonds of the surface's own: 20. New ones: 20."}, {"r²SCAN+rVV10_energy_above_this_one_eV_a_cell": 0.34, "added_atoms": "9 H bonded to 3 Ag, in an fcc hollow. Broken bonds of the surface's own: 0."}]}, "structure": {"about": "Relaxed in r²SCAN+rVV10, in Cartesian Å, and without its 36 deepest atoms.", "cell": [[9.985, 0.0, 0.0], [-4.993, 8.648, 0.0], [0.0, 0.0, 29.0]], "added": ["H 5.77 4.23 12.42", "H 5.77 7.29 12.42", "H -1.57 5.76 12.42", "H 7.48 1.51 12.37", "H 2.56 4.35 12.37", "H 2.48 1.36 12.37", "H -0.06 8.59 12.37", "H -0.06 2.93 12.37", "H 2.56 7.18 12.37"], "others": ["Ag 6.65 5.76 11.63", "Ag 1.66 2.88 11.61", "Ag 1.66 8.64 11.61", "Ag 4.18 4.27 11.43", "Ag 6.60 2.87 11.43", "Ag 4.18 7.25 11.43", "Ag -0.81 4.36 11.43", "Ag -3.38 8.65 11.43", "Ag -0.81 7.16 11.43", "Ag 4.12 1.37 11.41", "Ag 9.11 1.50 11.41", "Ag 1.74 5.76 11.41", "Ag 5.82 4.32 9.08", "Ag 5.82 7.19 9.07", "Ag -1.68 5.76 9.07", "Ag 5.81 1.43 9.06", "Ag 3.32 2.86 9.06", "Ag 8.32 0.00 9.06", "Ag 0.84 4.32 9.06", "Ag 0.82 1.44 9.05", "Ag 0.84 7.19 9.05", "Ag 8.31 2.89 9.01", "Ag 3.34 5.76 9.01", "Ag -1.68 8.62 9.01"]}, "run_times": ["r²SCAN+rVV10 relaxation of the starting surface in our DFT code, with other functionals' single points (60 atoms): 1,035 s on 16 vCPUs (AMD EPYC).", "r²SCAN+rVV10 relaxations of a gas in our DFT code, with other functionals' single points, 4 runs (1 to 2 atoms): 29 to 164 s each on 8 vCPUs (AMD EPYC).", "r²SCAN+rVV10 relaxations with the treatment undone, in our DFT code (60 atoms): 52 s on 32 vCPUs (AMD EPYC).", "r²SCAN+rVV10 relaxations of the surfaces that products leave behind, in our DFT code, with other functionals' single points, 2 runs (59 to 68 atoms): 558 to 1,446 s each on 32 vCPUs (AMD EPYC).", "basin hopping on the learned potentials PET-MAD-XS and PET-MAD-S (1.6), 2 runs (69 atoms): 987 to 1,656 s each on 16 vCPUs (AMD EPYC, Intel Xeon).", "r²SCAN+rVV10 relaxations of a coverage's candidates in our DFT code, with other functionals' single points, 2 runs (69 atoms): 1,405 to 2,534 s each on 32 vCPUs (AMD EPYC 9755, Intel Xeon 6975P-C).", "relaxations with a learned potential, and not DFT, 2 runs (69 atoms): 1 to 2 s each on one shared H100."]}